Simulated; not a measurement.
{"formula": "Ba2CaCuSb2F14", "space_group": "C2/c", "property": "magnetic ground state among collinear orders", "method": {"name": "r²SCAN+U (U = 3 eV on Cu)", "program": "dft", "known_error": "It can choose the wrong order, or give one to a crystal that really has none, and on three antiferromagnets of divalent Cu in our tests, r²SCAN with a U made the strongest coupling 1.3 to 1.9 times the measured one. Its competing phases and elements may have used any of our builds. Put on one zero, their energies agreed within 0.13 meV per atom in nine of ten, but about one magnetic run in fifty ended in another state."}, "notes": ["The moments are spins alone, and a site's is that within a sphere whose radius is about 0.4 of its atom's shortest bond.", "A label such as F2 counts that element's sites, in the structure's order.", "The values with spin–orbit coupling rest on a further run, with no atom moved and the spins started along c. All the others leave it out.", "This is the lowest state found from 11 collinear starts.", "In our tests on five chlorides and bromides, the gap in r²SCAN with a U was up to 1.5 eV too narrow. We have tested no fluoride, whose gap may be several eV too narrow."], "caution": "Some of these results are doubtful; see the notes after them.", "values": {"magnetic_order": "ferromagnetic", "kind_of_order_is_decided_in_this_method": false, "net_moment_μB_per_formula_unit": 1.0, "magnetisation_T": 0.038, "site_moments_μB": {"Cu": 0.79, "F2": 0.05, "F3": 0.05}, "with_spin_orbit": {"sizes_of_spin_moments_μB": {"Cu": 0.78}, "net_spin_moment_μB_per_formula_unit": 1.0}, "without_it_on_the_same_k_points": {"sizes_of_spin_moments_μB": {"Cu": 0.79}, "net_spin_moment_μB_per_formula_unit": 1.0}}, "structure": {"cell": {"a": 14.21, "b": 5.315, "c": 16.442, "beta": 92.94}, "sites": [["Ba", "8f", 0.1721, 0.4232, 0.1199], ["Ca", "4e", 0, 0.9539, 0.25], ["Cu", "4a", 0, 0, 0], ["Sb", "8f", 0.1217, 0.4607, 0.3748], ["F", "8f", 0.0096, 0.3878, 0.6678], ["F", "8f", 0.0244, 0.1036, 0.113], ["F", "8f", 0.0718, 0.2909, 0.5194], ["F", "8f", 0.1189, 0.2452, 0.2615], ["F", "8f", 0.1531, 0.2335, 0.9554], ["F", "8f", 0.1549, 0.2663, 0.7954], ["F", "8f", 0.2294, 0.0781, 0.626]], "relaxed_in": "r²SCAN+U (U = 3 eV on Cu)", "starting_structure": "a calculated one from the Materials Project"}, "ground_state": {"method": "r²SCAN+U", "program": "dft", "energy_above_hull_meV_per_atom": 68}, "notes_on_the_results": {"notes": ["The lowest orders that were compared lie within 1 meV per magnetic atom of each other, so in this method the crystal would order only below about 10 K, if at all, unless other pairs of spins couple more strongly.", "The crystal's relaxation moved far from the starting structure.", "The magnetic order is undecided, since the lowest states are too close to rank with confidence. One of them has opposed spins and no net moment, and the values are for another.", "The electrons with a U may settle in several states, and this is the lowest that a search found in this cell."]}}